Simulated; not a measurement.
{"material": "amorphous SiO₂/largely crystalline HfO₂ with an oxide layer of 50% Lu and 50% P", "family": "dipole layers between amorphous silica and largely crystalline hafnia", "design": {"dopant": "P", "codopant": "Lu", "share": 50}, "added_cations_1e14_per_cm2": {"Lu": 3.63, "P": 3.63}, "method": "Learned potentials made this structure. NEP89 quenched the two films, and PET-MAD relaxed them, and then, with every mass set to 25 u, melted the middle of the stack at 5000 K, held it at 3200 K for 4.5 ps, cooled it to 1400 K in 9 ps and then to 100 K, and relaxed it. r²SCAN at 500 eV (PAW, Γ point, dipole correction) then relaxed it for up to 12 steps, towards 0.12 eV/Å. Atoms tagged 0 stayed where the potentials put them, and those tagged 2 moved as one body. The undoped stacks' and crystalline oxides' values were calculated beforehand in the DFT code, with the same PAW files. A threshold shift is the vacuum step of a blank, which is the same stack with a layer of HfO₂, less this stack's. In trials with P alone, no chain of bonds joined the silica to the hafnia in 3 of 16 cells. The shift of such a cell is that of two separate faces with the oxide between them, and not of a bonded gate stack.", "check_against_measurements": "This method missed its check: for six elements, differences between mean shifts were 0.32 V off, where 0.25 was allowed and predicting no change gives 0.44. That supports a large change's direction, and not its size. The other quantities are unchecked. No measured shift was compared for Lu. No measured shift was compared for P.", "limits": "There is no silicon channel, gate metal or fixed charge, and the layer was put at the interface by hand. The potentials have no explicit long-range electrostatics. PET-MAD's energies favour large dipoles more than r²SCAN's do, so it probably exaggerates differences between layers. The slab's free faces can set its gap. The melt's height is fixed by an assumed volume for each oxide, which the added thickness mostly repeats.", "note": "This is one small glass. Its step scatters from glass to glass by 0.6 to 1.2 V, depending on the layer, so only the mean of many is a prediction. A state's shares are as the DFT code divides it among the atoms, and another division would give other shares.", "zero_of_the_shifts": "The blank only adds HfO₂ to HfO₂, which should shift nothing, yet its vacuum step lies 0.26 ± 0.05 V from that of the stack with no layer, for an unknown cause. So the zero of these shifts is unsure by about that much, and those from the blank were mostly more negative than the measured ones.", "threshold_shift_of_all_cells_V": {"mean": -0.295, "standard_error": 0.094, "cells": 126, "mean_from_the_stack_with_no_layer": -0.034}, "r2SCAN": {"vacuum_step_hafnia_less_silica_eV": -1.786, "slab_gap_eV": 4.038, "highest_filled_state_shares": {"O": 0.91, "Si": 0.03, "Hf": 0.0, "P": 0.0, "Lu": 0.06}, "lowest_empty_state_shares": {"O": 0.37, "Si": 0.01, "Hf": 0.55, "P": 0.01, "Lu": 0.07}, "threshold_shift_V": 0.01, "largest_force_left_eV_per_angstrom": 0.083, "dopants": {"Lu": {"effective_coordination_number": 5.1, "oxygen_bond_angstrom": 2.18, "share_of_its_oxygens_on_Si": 0.36, "share_of_its_oxygens_on_Hf": 0.55}, "P": {"effective_coordination_number": 3.93, "oxygen_bond_angstrom": 1.533, "share_of_its_oxygens_on_Si": 0.25, "share_of_its_oxygens_on_Hf": 0.5}}, "Si_O_Si_bridges": 41, "oxygens_on_one_Si": 14, "O_O_bonds": 0}, "structure_from_the_learned_potentials": {"cell_angstrom": [10.5, 10.5, 30.0], "elements": "O O Si O Si Si Si O O O O Si O O O O O O O Si O Si O Si O Si Si O O Si O Si O O O O O Si O O Si O Si Si O O Si O O O O Si Si O O O Si O Si O O O O O O O O Si O Si Si O O O O O Hf O O Hf Hf Hf O O Hf O O O O O Hf O O Hf Hf Hf Hf O O O O O Hf O Hf O O O Hf O O O O O O O Hf Hf Hf Hf Hf O Hf Hf O O O O O O Hf O O Hf O O O Hf O O Hf O O O P O Lu P O O O Lu P O O O O O Lu O O O O Lu O P O O", "tags": "101011100100100101101010100100100100001110111010000001001110011101100010112121111111211222211212121111211221211222221111112121111111211112211111111111111111111111111111", "positions_angstrom": [[3.66, 1.349, 9.978], [4.858, 1.587, 7.604], [5.126, 7.037, 9.428], [4.294, 5.002, 6.683], [0.541, 3.573, 11.312], [2.676, 2.097, 13.993], [5.586, 9.152, 16.194], [9.667, 4.363, 6.087], [8.791, 8.791, 8.23], [2.046, 3.174, 10.895], [9.619, 6.216, 7.75], [8.195, 3.984, 6.708], [0.469, 5.198, 11.495], [8.882, 0.385, 5.136], [7.023, 5.058, 6.352], [10.03, 3.238, 10.076], [2.601, 3.229, 5.871], [6.526, 3.335, 14.817], [7.411, 2.701, 10.407], [2.325, 1.642, 5.972], [2.123, 7.891, 11.571], [7.65, 1.052, 5.982], [2.886, 1.438, 12.57], [9.894, 7.629, 8.487], [1.244, 0.592, 10.669], [5.708, 5.776, 6.94], [1.197, 8.036, 6.211], [5.762, 9.254, 14.572], [0.794, 8.129, 7.808], [0.125, 5.529, 6.657], [4.415, 6.608, 10.828], [8.999, 10.402, 8.236], [2.305, 1.253, 7.575], [3.436, 6.746, 16.288], [0.942, 1.291, 5.229], [7.701, 0.554, 7.534], [5.988, 5.991, 8.527], [3.509, 1.893, 8.482], [8.144, 0.914, 12.197], [6.186, 8.21, 9.813], [3.694, 7.739, 11.776], [0.524, 9.231, 5.358], [6.006, 9.277, 11.023], [2.427, 1.582, 11.0], [0.063, 2.622, 12.512], [8.339, 3.732, 8.305], [9.666, 6.161, 11.254], [3.242, 3.494, 8.491], [4.696, 9.592, 7.048], [5.389, 7.23, 6.278], [7.774, 2.646, 5.929], [4.857, 0.524, 6.347], [4.173, 8.086, 6.956], [8.444, 5.199, 10.713], [3.883, 7.493, 8.449], [3.593, 0.827, 5.363], [8.517, 3.768, 9.888], [4.206, 2.377, 14.517], [6.998, 8.467, 13.814], [1.544, 5.079, 7.317], [6.196, 0.616, 5.448], [9.57, 6.853, 12.778], [4.649, 4.405, 15.943], [9.925, 7.314, 10.113], [0.556, 6.672, 5.59], [6.309, 0.241, 10.433], [4.473, 9.153, 11.525], [10.387, 0.167, 5.716], [2.803, 8.039, 6.095], [2.924, 4.26, 7.086], [7.627, 1.124, 10.723], [10.269, 0.291, 7.326], [4.977, 2.69, 21.542], [8.418, 0.896, 22.127], [6.036, 4.436, 23.04], [2.767, 2.919, 18.254], [1.762, 6.182, 24.017], [4.953, 6.179, 21.609], [8.294, 0.891, 18.14], [1.584, 6.407, 20.35], [1.375, 9.682, 20.166], [3.248, 4.738, 17.819], [1.988, 9.122, 18.249], [8.409, 7.807, 22.087], [9.447, 0.934, 23.795], [6.893, 10.062, 16.796], [7.807, 9.64, 20.54], [6.035, 0.935, 23.048], [8.233, 2.683, 24.142], [3.091, 7.934, 23.979], [6.924, 6.188, 22.422], [8.229, 7.735, 18.215], [1.981, 6.275, 18.377], [1.762, 9.679, 24.021], [4.023, 7.943, 22.139], [6.925, 2.685, 22.423], [1.903, 2.605, 20.025], [8.231, 6.178, 24.138], [7.452, 6.218, 20.288], [1.701, 4.576, 16.379], [9.948, 9.527, 19.095], [1.833, 3.466, 14.189], [9.448, 4.434, 23.782], [4.972, 9.7, 21.506], [4.816, 6.486, 14.802], [3.087, 0.932, 23.968], [0.01, 2.676, 23.079], [0.433, 0.98, 20.439], [6.925, 9.686, 22.426], [8.421, 4.51, 22.046], [2.506, 6.176, 22.173], [8.23, 9.68, 24.148], [0.009, 6.181, 23.082], [0.009, 9.68, 23.09], [6.034, 7.936, 23.049], [0.722, 4.429, 24.855], [4.023, 4.436, 22.114], [3.995, 0.924, 22.124], [8.925, 0.807, 20.147], [6.694, 4.024, 16.912], [6.5, 6.729, 18.47], [1.785, 5.936, 14.271], [9.447, 7.934, 23.791], [8.868, 6.47, 14.908], [3.089, 4.436, 23.967], [5.408, 7.993, 19.246], [2.942, 8.037, 20.353], [2.466, 9.755, 22.163], [7.844, 2.575, 20.472], [8.044, 4.257, 18.265], [1.802, 7.684, 16.893], [3.017, 0.714, 20.148], [0.721, 0.934, 24.864], [8.906, 4.38, 20.014], [4.308, 9.744, 16.876], [5.344, 5.007, 18.174], [2.866, 4.596, 20.186], [1.761, 2.681, 24.015], [0.72, 7.928, 24.862], [0.456, 8.086, 20.936], [9.037, 7.886, 20.12], [0.143, 3.47, 19.834], [10.097, 6.074, 19.892], [2.512, 2.67, 22.07], [6.787, 0.806, 17.818], [8.912, 0.477, 9.788], [4.195, 9.644, 19.005], [5.074, 3.651, 14.602], [4.758, 4.729, 13.582], [1.968, 8.925, 15.144], [10.328, 7.422, 16.118], [9.074, 9.252, 16.998], [1.212, 4.701, 14.952], [7.594, 5.598, 16.081], [6.328, 2.024, 17.066], [6.729, 6.854, 13.938], [5.882, 7.575, 16.476], [5.912, 0.497, 18.982], [10.17, 0.674, 11.993], [10.182, 4.795, 14.862], [0.497, 9.937, 13.57], [7.015, 8.899, 12.263], [0.106, 10.412, 16.044], [1.132, 7.689, 13.296], [3.878, 7.391, 13.372], [1.118, 10.208, 14.96], [2.044, 0.955, 14.968], [8.346, 8.553, 14.762]]}, "structure_after_r2SCAN": {"cell_angstrom": [10.5, 10.5, 30.0], "elements": "O O Si O Si Si Si O O O O Si O O O O O O O Si O Si O Si O Si Si O O Si O Si O O O O O Si O O Si O Si Si O O Si O O O O Si Si O O O Si O Si O O O O O O O O Si O Si Si O O O O O Hf O O Hf Hf Hf O O Hf O O O O O Hf O O Hf Hf Hf Hf O O O O O Hf O Hf O O O Hf O O O O O O O Hf Hf Hf Hf Hf O Hf Hf O O O O O O Hf O O Hf O O O Hf O O Hf O O O P O Lu P O O O Lu P O O O O O Lu O O O O Lu O P O O", "tags": "101011100100100101101010100100100100001110111010000001001110011101100010112121111111211222211212121111211221211222221111112121111111211112211111111111111111111111111111", "positions_angstrom": [[3.638, 1.222, 9.932], [4.858, 1.587, 7.604], [5.127, 7.029, 9.421], [4.294, 5.002, 6.683], [0.585, 3.476, 11.236], [2.788, 1.813, 13.886], [5.864, 8.809, 16.063], [9.667, 4.363, 6.087], [8.791, 8.791, 8.23], [2.081, 3.004, 10.88], [9.619, 6.216, 7.75], [8.195, 3.984, 6.708], [0.571, 5.108, 11.356], [8.882, 0.385, 5.136], [7.023, 5.058, 6.352], [10.077, 3.149, 10.0], [2.601, 3.229, 5.871], [6.731, 2.648, 14.772], [7.466, 2.635, 10.442], [2.325, 1.642, 5.972], [2.373, 7.748, 11.882], [7.65, 1.052, 5.982], [2.699, 1.088, 12.489], [9.894, 7.629, 8.487], [1.13, 0.477, 10.559], [5.708, 5.776, 6.94], [1.197, 8.036, 6.211], [6.088, 9.049, 14.474], [0.794, 8.129, 7.808], [0.125, 5.529, 6.657], [4.508, 6.513, 10.824], [8.999, 10.402, 8.236], [2.305, 1.253, 7.575], [3.759, 6.219, 16.217], [0.942, 1.291, 5.229], [7.701, 0.554, 7.534], [5.988, 5.991, 8.527], [3.509, 1.893, 8.482], [8.229, 0.847, 12.246], [6.176, 8.217, 9.785], [3.946, 7.521, 11.988], [0.524, 9.231, 5.358], [6.137, 9.176, 11.088], [2.365, 1.394, 10.908], [0.07, 2.594, 12.472], [8.339, 3.732, 8.305], [9.753, 6.054, 11.177], [3.242, 3.494, 8.491], [4.696, 9.592, 7.048], [5.389, 7.23, 6.278], [7.774, 2.646, 5.929], [4.857, 0.524, 6.347], [4.173, 8.086, 6.956], [8.51, 5.117, 10.687], [3.883, 7.493, 8.449], [3.593, 0.827, 5.363], [8.558, 3.685, 9.873], [4.391, 1.974, 14.135], [7.29, 8.252, 13.701], [1.544, 5.079, 7.317], [6.196, 0.616, 5.448], [9.657, 6.634, 12.741], [4.837, 3.827, 15.771], [9.974, 7.279, 10.11], [0.556, 6.672, 5.59], [6.337, 0.189, 10.583], [4.704, 8.96, 11.802], [10.387, 0.167, 5.716], [2.803, 8.039, 6.095], [2.924, 4.26, 7.086], [7.682, 1.062, 10.776], [10.269, 0.291, 7.326], [5.216, 2.181, 21.393], [8.646, 0.422, 21.986], [6.276, 3.925, 22.89], [2.917, 2.448, 18.06], [2.002, 5.671, 23.867], [5.196, 5.66, 21.462], [8.559, 0.464, 18.075], [1.832, 5.909, 20.226], [1.638, 9.159, 20.007], [3.433, 4.279, 17.682], [2.264, 8.585, 18.089], [8.652, 7.285, 21.945], [9.687, 0.423, 23.645], [7.174, 9.638, 16.749], [8.115, 9.136, 20.426], [6.275, 0.425, 22.898], [8.473, 2.172, 23.992], [3.331, 7.423, 23.829], [7.164, 5.677, 22.272], [8.525, 7.211, 18.063], [2.2, 5.825, 18.259], [2.002, 9.169, 23.871], [4.271, 7.432, 22.002], [7.165, 2.174, 22.273], [2.111, 2.083, 19.847], [8.471, 5.667, 23.988], [7.693, 5.726, 20.15], [1.798, 4.268, 16.287], [10.218, 9.046, 18.984], [2.047, 3.245, 14.076], [9.688, 3.923, 23.632], [5.221, 9.186, 21.358], [5.282, 5.974, 14.817], [3.327, 0.421, 23.818], [0.25, 2.165, 22.929], [0.719, 0.444, 20.397], [7.165, 9.175, 22.276], [8.672, 4.002, 21.887], [2.765, 5.664, 22.034], [8.47, 9.169, 23.998], [0.249, 5.67, 22.932], [0.249, 9.169, 22.94], [6.274, 7.425, 22.899], [0.962, 3.918, 24.705], [4.261, 3.92, 21.973], [4.228, 0.415, 21.97], [9.232, 0.333, 20.041], [6.837, 3.507, 16.78], [6.788, 6.208, 18.316], [1.89, 5.734, 14.255], [9.687, 7.423, 23.641], [8.962, 6.123, 14.772], [3.329, 3.925, 23.817], [5.692, 7.46, 19.103], [3.2, 7.537, 20.211], [2.724, 9.24, 22.021], [8.049, 2.088, 20.319], [8.196, 3.986, 18.079], [2.088, 7.167, 16.71], [3.271, 0.212, 19.982], [0.961, 0.423, 24.714], [9.114, 3.865, 19.832], [4.584, 9.351, 16.778], [5.516, 4.548, 17.999], [3.051, 4.073, 20.034], [2.001, 2.17, 23.865], [0.96, 7.417, 24.712], [0.709, 7.576, 20.8], [9.301, 7.374, 19.989], [0.272, 2.814, 19.594], [10.354, 5.512, 19.832], [2.745, 2.164, 21.914], [7.044, 0.328, 17.813], [8.902, 0.431, 9.793], [4.459, 9.103, 18.89], [5.356, 3.138, 14.424], [5.276, 4.3, 13.461], [2.167, 8.674, 15.126], [10.539, 7.07, 15.943], [9.341, 8.826, 16.901], [1.346, 4.438, 14.853], [7.511, 5.126, 15.759], [6.502, 1.557, 17.141], [7.064, 6.628, 13.78], [6.187, 7.235, 16.326], [6.205, -0.069, 18.975], [10.25, 0.593, 12.107], [10.313, 4.483, 14.724], [0.601, 9.793, 13.684], [7.319, 8.72, 12.159], [0.386, 10.152, 16.185], [1.108, 7.524, 13.383], [4.324, 6.955, 13.468], [1.333, 9.98, 15.038], [2.243, 0.741, 14.993], [8.62, 8.274, 14.693]]}, "run_times": ["melt and quench of 2 cells with the learned potential PET-MAD, 64 runs (168 atoms): 2,691 to 5,800 s each on 4 vCPUs (AMD EPYC, Intel Xeon).", "r²SCAN relaxation, 128 runs (168 atoms): 142 to 1,393 s each on 16 vCPUs (AMD EPYC, Intel Xeon).", "HSE06 single point, 4 runs (168 atoms): 432 to 876 s each on 16 vCPUs (AMD EPYC, Intel Xeon)."]}